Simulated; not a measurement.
{"formula": "Ba2RhZn", "space_group": "R3m", "property": "orbital make-up of the electronic states", "method": {"name": "r²SCAN+rVV10, with Löwdin's projections of the states", "program": "our DFT code", "known_error": "In our tests on 61 crystals, our DFT code and VASP agreed within 0.05 eV on a centre and 1 point on a share nine times in ten, but another choice of orbitals often changes a share by 10 to 60% of itself, and typically moves a centre by 0.1 eV, or by 0.3 for an early metal's d and 0.7 for a metal's p."}, "notes": ["Our DFT code projects the states on free atoms' orbitals, made orthogonal by Löwdin's method, and our own script averages over energy, so counts and shares are approximate.", "A shell's centre is the mean energy of the middle 80% of its filled states, over all its element's atoms, and its marks are the means around their 10% and 90% points. Its count includes its share of the bonds, so a formally empty shell has one too.", "In our tests against measurement (in arXiv:1505.05245 and arXiv:2007.11150), r²SCAN put the d states of Zn and Cd 1.6 to 3.2 eV too high.", "Energies are from the Fermi level, and states are counted down to −12 eV, or −17 for Ba 5p and Zn 3d. A shell may have gaps between its marks, so its centre is a mean and needn't be a level. Weight in a distant band can pull a mark far out, and the centre too.", "Densities of states are of both spins, and are converged to about 5%, except beside narrow peaks and in dips. Those at the Fermi level are averaged over about 0.1 eV, so beside a steep edge they take in its tail.", "The rest of the states lies in shells that aren't named, such as most elements' outer s, or in no orbital, as between the atoms. Most metals' empty p shells aren't projected on, so their neighbours' counts and shares take in part of that weight.", "The empty d shell of Ba is projected on for the shares, and not for the counts.", "The d shell of Ba is wide enough to take in part of the neighbours' states, so its weight at the Fermi level can be too high.", "These states are calculated without spin–orbit coupling, which would split Ba 5p."], "caution": "The crystal's structure or ground state is in some doubt; see the notes after the results.", "values": {"filled_shells": {"Ba 5p": {"electrons_per_atom": 6.0, "centre_eV": -14.15, "lower_mark_eV": -14.4, "upper_mark_eV": -14.0}, "Rh 4d": {"electrons_per_atom": 9.0, "centre_eV": -1.93, "lower_mark_eV": -2.9, "upper_mark_eV": -1.3}, "Zn 3d": {"electrons_per_atom": 10.0, "centre_eV": -7.27, "lower_mark_eV": -7.3, "upper_mark_eV": -7.2}}, "states_at_the_fermi_level_per_eV_per_atom": 0.74, "mean_states_per_eV_per_atom_in_ranges_from_the_fermi_level": {"−1.5 to 0 eV": 0.55, "−0.3 to 0 eV": 0.64, "0 to 0.3 eV": 0.89, "0 to 1.5 eV": 1.02}, "shares_at_the_fermi_level_percent": {"Ba 5d": 48, "Rh 4d": 15, "the rest": 36}, "states_at_the_fermi_level_per_eV_per_atom_of_its_element": {"Ba 5d": 0.71, "Rh 4d": 0.46, "Zn 3d": 0.014}}, "structure": {"cell": {"a": 4.426, "c": 25.045}, "sites": [["Ba", "3a", 0, 0, 0], ["Ba", "3a", 0, 0, 0.1677], ["Rh", "3a", 0, 0, 0.4167], ["Zn", "3a", 0, 0, 0.7506]], "relaxed_in": "r²SCAN+rVV10", "starting_structure": "a calculated one from the Alexandria database"}, "ground_state": {"method": "r²SCAN+rVV10", "program": "our DFT code", "energy_above_hull_meV_per_atom": 0, "magnetic_order": "ferromagnetic", "kind_of_order_is_decided_in_this_method": false}, "notes_on_the_results": {"notes": ["Within 1.5 eV of the Fermi level the density of states, per eV and atom and averaged over about 0.1 eV, is highest (1.76) at the upper end of that range. Within 1.5 eV of the Fermi level it is lowest (0.23) at −1.30 eV.", "The remaining notes are on the crystal's structure and ground state.", "The magnetic order is undecided, since no order with opposed spins was tried. DFT often gives a metal weak moments that the real one lacks, so this one's may not be real."]}, "run_times": {"this_property": ["Our DFT code, r²SCAN+rVV10 single point with density of states, 4 runs (4 atoms, 9×9×9 k-mesh, 17×17×17 k-mesh for the density of states, spin-polarised): 1.7 to 3.8 min each on 16 vCPUs (AMD EPYC), summing to 11 min.", "Of these, the runs added for the analysis of the shells (methods run: r²SCAN+rVV10) used 91 vCPU-minutes.", "Of these, the runs added for the analysis of the Fermi level (methods run: r²SCAN+rVV10) used 82 vCPU-minutes.", "A calculation may also rest on runs that weren't added for it."]}}